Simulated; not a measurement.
{"material": "amorphous La₅₀Lu₅₀ oxynitride with 13% N", "nominal_atomic_percent": {"La": 20.76, "Lu": 20.76, "N": 7.6, "O": 50.88}, "how_its_cells_were_made": "The learned potential PET-MAD-S 1.6 cooled 6 melts of about 100 atoms (starting temperature 4100 to 4500 K) at 90 to 280 K/ps, with its pressure corrected to DFT's, to 45% of their starting temperature, and then to 300 K in a few ps. VASP, in r²SCAN+rVV10 without spin, then relaxed each glass's atoms and volume at 0 K. Springs kept the hot anions from pairing. So fast a quench leaves more disorder than a real glass has, and the composition may really crystallise or unmix.", "cell": "Number 3 of 6. One cell's values scatter about the glass's.", "atoms_in_the_cell": {"La": 21, "Lu": 21, "N": 8, "O": 51}, "structure": {"method": "A learned potential's quench, last relaxed in r²SCAN+rVV10 by our DFT code.", "cubic_cell_side_angstrom": 11.744, "positions_angstrom": {"La": [[1.98, 10.63, 3.82], [3.47, 7.06, 3.36], [1.5, 8.17, 7.35], [10.26, 2.84, 7.49], [11.7, 4.63, 2.06], [1.52, 7.71, 0.41], [1.57, 4.22, 8.71], [6.77, 3.44, 8.6], [11.28, 8.02, 4.34], [3.47, 1.59, 6.51], [1.28, 1.65, 0.7], [5.73, 11.21, 3.68], [9.24, 4.83, 4.49], [3.87, 2.87, 2.86], [9.3, 4.46, 11.33], [9.29, 1.04, 2.75], [9.81, 1.03, 10.56], [8.47, 11.27, 6.27], [8.92, 6.58, 7.67], [1.66, 4.89, 5.21], [9.19, 7.68, 0.84]], "Lu": [[7.47, 10.66, 0.35], [3.82, 2.01, 10.19], [3.86, 10.77, 0.63], [6.48, 0.16, 9.08], [6.61, 2.51, 4.87], [4.02, 6.38, 8.83], [9.77, 9.51, 9.39], [0.83, 10.64, 10.26], [6.39, 2.06, 0.66], [5.16, 5.39, 5.98], [0.25, 1.82, 4.59], [11.14, 10.35, 1.41], [11.32, 6.73, 9.88], [5.06, 9.12, 6.36], [0.27, 11.37, 7.01], [5.56, 7.9, 0.74], [6.82, 5.09, 2.28], [6.46, 8.43, 9.45], [3.73, 10.32, 9.24], [4.89, 4.8, 11.5], [7.2, 7.68, 4.37]], "N": [[6.35, 3.01, 2.76], [0.99, 3.05, 6.56], [10.82, 11.31, 8.84], [9.07, 10.0, 1.74], [6.05, 1.92, 10.22], [11.24, 8.9, 11.11], [7.66, 0.66, 4.46], [11.62, 0.14, 11.74]], "O": [[4.13, 4.24, 9.54], [6.07, 6.35, 7.89], [1.81, 10.41, 8.24], [4.76, 1.45, 4.62], [1.87, 6.03, 2.07], [11.08, 4.97, 8.59], [6.85, 9.64, 5.21], [3.78, 8.4, 8.07], [2.96, 0.24, 2.22], [6.89, 4.31, 0.13], [2.56, 9.4, 10.99], [11.37, 5.7, 4.23], [6.91, 5.42, 4.48], [5.15, 7.4, 5.1], [7.42, 8.5, 11.41], [0.7, 8.94, 2.42], [4.15, 2.86, 0.51], [2.86, 0.2, 10.89], [5.35, 9.97, 10.86], [3.85, 4.79, 4.33], [4.21, 0.64, 8.45], [3.13, 5.55, 7.04], [8.62, 4.19, 6.69], [5.79, 11.67, 1.33], [3.97, 10.3, 5.08], [9.02, 5.36, 2.04], [1.71, 0.45, 5.5], [8.27, 1.04, 0.65], [5.76, 10.08, 8.17], [11.27, 6.07, 0.22], [11.64, 0.18, 3.04], [7.55, 1.19, 7.59], [8.18, 10.96, 10.11], [9.12, 6.51, 10.11], [10.87, 2.99, 0.54], [8.17, 8.66, 8.21], [5.11, 6.87, 10.64], [4.9, 5.95, 1.56], [1.73, 7.44, 5.09], [9.03, 3.05, 9.5], [10.5, 0.87, 6.0], [10.94, 7.95, 8.16], [10.31, 2.91, 3.76], [1.72, 2.68, 10.31], [0.17, 9.67, 5.8], [9.12, 7.24, 5.22], [5.47, 3.32, 6.6], [4.01, 8.91, 1.84], [1.49, 3.09, 3.29], [1.77, 6.59, 9.53], [7.04, 7.49, 2.29]]}}, "density": {"method": "The volume that VASP's r²SCAN+rVV10 gave after the learned potential's quench.", "known_error": "It was 4% from the measured density (root mean square) in 45 oxide glasses and dense films.", "g_per_cm3": 7.71}, "thermal_conductivity": {"method": "Calculated by the harmonic theory of Allen and Feldman, in r²SCAN+rVV10 without spin, by our plane-wave PAW DFT code. That relaxed the cell's atoms again at its volume, to 0.003 eV/Å, and found its force constants by perturbation theory, at 500 eV and Γ. They were interpolated to 4×4×4 wavevectors, with the long-ranged forces of the Born charges. A mode's diffusivity sums its couplings to the others by the heat flux, and we gave that sum's delta function a Gaussian's standard deviation of 0.83 meV, which is four spacings of the lower half of the modes. The modes have Bose–Einstein statistics, and the structure is frozen at every temperature. Anharmonicity, the long free paths of sound waves, any electrons' heat and a film's interfaces are left out.", "known_error": "It usually reads low, and it failed its check on films. For about 55 bulk oxide glasses at room temperature, it gave a median 0.8 of the measured value, and 0.65 to 1.1 for eight in ten. About a quarter of those were measured as diffusivities, which we multiplied by our own heat capacities. For 19 oxide and nitride films the median was 0.8 too, but that range was 0.5 to 1.6, and it predicted the changes between one laboratory's films no better than assuming none. In–Zn and In–Ga–Zn oxides read 0.45 to 0.75, and no oxide of Hf or Zr could be checked. Other temperatures are nearly unchecked, and the cold values can be much lower still, as Si₃N₄'s was at 100 K.", "cautions": ["Some of these results are doubtful; see the notes after them."], "at_300_k_w_per_m_k": 0.738, "along_x_y_and_z_at_300_k_w_per_m_k": [0.731, 0.736, 0.747], "by_temperature_w_per_m_k": {"100 K": 0.447, "150 K": 0.57, "200 K": 0.651, "250 K": 0.703, "300 K": 0.738, "400 K": 0.778, "500 K": 0.799, "600 K": 0.811}, "notes_on_the_results": {"cautions": ["In this cell, some interpolated modes away from Γ are imaginary, and are left out."]}}, "dielectric_response": {"method": "Perturbation theory in r²SCAN+rVV10 by our DFT code, on a shifted 2×2×2 mesh, with the ions' part from the harmonic modes at Γ. One soft mode can dominate that part in a cell.", "known_error": "These weren't themselves checked against measurements. In 356 oxide cells both constants were a median 2% above those of a method in VASP, whose static constant erred by about 25% against measured oxides. That one was 1.6 to 1.8 times too high for five of nine films with much La or Zr, and only 0.4 to 0.6 of the four highest measured constants, those of Nb₂O₅, SrTa₂O₆, LaLuO₃ and a bismuth borate.", "electronic_dielectric_constant": 4.63, "static_dielectric_constant": 26.5, "mean_born_charges_e": {"La": 4.05, "Lu": 3.48, "N": -3.13, "O": -2.61}}, "notes_on_the_results": {"remarks": ["1 of the 6 melts showed Bragg peaks at first, and ended amorphous only when cooled again, faster."]}, "run_times": ["r²SCAN+rVV10 relaxation, perturbation theory with a field and Allen–Feldman sums in our DFT code (101 atoms): 896 s on 16 vCPUs (AMD EPYC)."]}